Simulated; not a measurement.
{"formula": "LiCaVF6", "space_group": "P312", "property": "lattice thermal conductivity", "of": {"temperature_K": 300}, "method": {"name": "the phonons' Boltzmann equation with three-phonon, four-phonon and isotope scattering but none by spins, and wave-like tunnelling between branches, on forces from r²SCAN+U", "program": "The DFT code, phono3py 4.13 and FourPhonon 1.3, with our own scripts for the force constants", "known_error": "In our test of r²SCAN near 300 K on 7 crystals with such strongly damped phonons, it was typically a factor of 1.4 from the measured value, and mostly too low. None of those was a metal or a magnet, or held hydrogen."}, "notes": ["The crystal is taken as perfectly ordered, and any mixing of its elements on one kind of site, as in a solid solution, would usually lower the conductivity, and greatly if their masses differ widely.", "The conductivity is a mean over directions, for the perfect lattice as it is at 0 K, whether or not that survives to this temperature.", "The force constants were fitted to the forces in 158 randomly displaced supercells, with Born charges found by perturbation theory with PBEsol+U, on the crystal as relaxed in that, with a U of 2.4 eV on V.", "The forces are those of the ferromagnetic state that was calculated, at 0 K. Heat that the spins carry is left out, and so is their scattering of phonons. That scattering would lower the lattice's part, above all where the spins are disordered. In our test at 300 K, MnF₂, MnO and MnTe, and NiO and Fe₂O₃ with a U, came out at 0.7 to 1.4 times their measured conductivities, but Cr₂O₃ at 3.4 times.", "The strongest bonds set the cubic forces' share, which says little of a loosely held atom.", "The carriers' medians are weighted by the heat that each mode carries, and that of the free path needn't be the product of the other two. These medians follow whichever modes still carry the heat, so more scattering can raise them.", "Branches are counted from the lowest at each wavevector.", "The phonons' mesh has 1,331 wavevectors, and a listed mode's share of the heat is that of all its equivalent wavevectors together. The modes nearest Γ also stand for the longer waves that the mesh misses, so their shares, and those of the lowest frequencies, depend on the mesh.", "Tunnelling between branches is in the conductivity, and is left out of the shares of the heat and of the medians.", "The heat capacity and the diffusivity too are the vibrations' alone.", "Wavevectors q are in the reciprocal axes of the conventional cell.", "The remaining notes are on the crystal's structure and ground state.", "In our tests on five chlorides and bromides, the gap in r²SCAN with a U was up to 1.5 eV too narrow. We have tested no fluoride, whose gap may be several eV too narrow.", "r²SCAN+U can choose the wrong magnetic order, or give one to a crystal that really has none."], "caution": "Some of these results are doubtful; see the notes after them.", "structure": {"cell": {"a": 5.126, "c": 4.901}, "sites": [["Li", "1a", 0, 0, 0], ["Ca", "1d", "1/3", "2/3", 0.5], ["V", "1e", "2/3", "1/3", 0], ["F", "6l", 0.3447, 0.026, 0.7794]], "relaxed_in": "r²SCAN+U (U = 1 eV on V)", "starting_structure": "a calculated one from the Alexandria database"}, "values": {"conductivity_W_per_m_K": 3.3, "conductivity_by_axis_W_per_m_K": {"a": 3.2, "b": 3.2, "c": 3.6}, "isotopically_pure_conductivity_W_per_m_K": 3.3, "conductivity_in_100_nm_grains_W_per_m_K": 2.8, "conductivity_by_axis_within_one_100_nm_grain_W_per_m_K": {"a": 2.7, "b": 2.7, "c": 3.1}, "frequency_below_which_heat_is_carried_in_100_nm_grains_cm-1": {"50%": 77, "90%": 215}, "percent_of_heat_by_the_lowest_three_branches_in_100_nm_grains": 70, "lattice_thermal_diffusivity_mm2_per_s": 1.2, "isochoric_heat_capacity_MJ_per_m3_K": 2.81, "heat_carriers": {"median_free_path_nm": 11, "median_speed_km_per_s": 2.8, "median_lifetime_ps": 3.3, "percent_of_heat_capacity_that_carries_half_the_heat": 1.2}, "frequency_below_which_heat_is_carried_cm-1": {"50%": 68, "90%": 200}, "percent_of_heat_by_frequency_cm-1": {"0 to 50": 33, "50 to 100": 38, "100 to 150": 10, "150 to 200": 9, "200 to 250": 4, "250 to 300": 2, "over 300": 4}, "percent_of_heat_by_branch": {"1": 25, "2": 29, "3": 20, "4": 3, "5": 2, "6": 4, "7 to 27": 16}, "modes_that_carry_the_most_heat": [{"branch": 2, "at": "q = (1/11, 0, 1/11)", "equivalent_wavevectors": 12, "frequency_cm-1": 30, "speed_km_per_s": 4.3, "lifetime_ps": 13, "percent_of_heat": 4.8}, {"branch": 1, "at": "q = (1/11, 0, 1/11)", "equivalent_wavevectors": 12, "frequency_cm-1": 24, "speed_km_per_s": 2.8, "lifetime_ps": 27, "percent_of_heat": 4.1}, {"branch": 3, "at": "q = (1/11, 0, 1/11)", "equivalent_wavevectors": 12, "frequency_cm-1": 57, "speed_km_per_s": 5.8, "lifetime_ps": 6.0, "percent_of_heat": 3.8}, {"branch": 3, "at": "q = (1/11, 0, 0)", "equivalent_wavevectors": 6, "frequency_cm-1": 39, "speed_km_per_s": 5.7, "lifetime_ps": 10, "percent_of_heat": 3.7}, {"branch": 2, "at": "q = (1/11, 0, 0)", "equivalent_wavevectors": 6, "frequency_cm-1": 28, "speed_km_per_s": 4.0, "lifetime_ps": 17, "percent_of_heat": 3.0}, {"branch": 3, "at": "q = (0, 0, 1/11)", "equivalent_wavevectors": 2, "frequency_cm-1": 34, "speed_km_per_s": 5.3, "lifetime_ps": 20, "percent_of_heat": 2.0}, {"branch": 1, "at": "q = (1/11, 0, 0)", "equivalent_wavevectors": 6, "frequency_cm-1": 16, "speed_km_per_s": 2.3, "lifetime_ps": 27, "percent_of_heat": 1.6}, {"branch": 2, "at": "q = (2/11, 0, 1/11)", "equivalent_wavevectors": 12, "frequency_cm-1": 49, "speed_km_per_s": 4.1, "lifetime_ps": 6.6, "percent_of_heat": 1.6}], "heat_capacity_weighted_anharmonic_linewidth_percent_of_frequency": 5.6, "cubic_forces_at_classical_thermal_displacements_percent_of_harmonic": 21, "four_phonon_percent_of_heat_carrying_phonons_scattering": 8, "tunnelling_percent_of_conductivity": 18}, "ground_state": {"method": "r²SCAN+U", "program": "dft", "energy_above_hull_meV_per_atom": 0, "magnetic_order": "ferromagnetic", "kind_of_order_is_decided_in_this_method": false}, "notes_on_the_results": {"notes": ["Those differ slightly, which adds to the error of any difference between the runs, and can by itself fail a check.", "The conductivity would be 8% higher without four-phonon scattering, and unchanged in the relaxation-time approximation.", "Our own correction for the longest sound waves, which phono3py's mesh samples poorly, gives 9% of the conductivity.", "The grains' walls are taken to scatter every phonon. The conductivity in grains includes 0.59 W/(m K) of tunnelling, which was calculated again with the walls' scattering added to the modes' widths. The values by axis within one grain include tunnelling.", "Tunnelling isn't calculated again for the mean values without four-phonon scattering and with one isotope of each element, but is held at 0.58 W/(m K).", "By the fitted force constants, the lowest optical mode at Γ is 131 cm⁻¹, with 74% of its kinetic energy on F and 26% on Ca; and the lowest mode of the waves that double the cell, at L, is 65 cm⁻¹, moving the atoms mostly perpendicular to c, with 45% of its kinetic energy on F, 34% on Ca and 19% on V. A mode can be low because its atoms are heavy, so these shares needn't show which atom is held most loosely.", "At 300 K its phonons are strongly damped. Heat then also shifts their frequencies, which is left out, and can change the value by a third or more.", "A separate calculation of its harmonic spectrum, by frozen waves, found no imaginary mode at its own wavevectors.", "The remaining notes are on the crystal's structure and ground state.", "The magnetic order is undecided, since the lowest states are too close to rank with confidence.", "The gap depends on the order: in r²SCAN+U and on the same k-points, another state, with opposed spins and no net moment, has a gap that is 0.07 eV wider."]}, "run_times": {"this_property": ["Drawing of randomly displaced supercells: 1 s on 4 vCPUs (AMD EPYC).", "r²SCAN+U single point, 160 runs (spin-polarised): from 11 s (27 atoms, 24 k-points) to 4.9 min (45 atoms, 16 k-points) on 16 vCPUs, summing to 2.6 h.", "r²SCAN+U single point, 2 runs (45 atoms, spin-polarised): 7.3 min (12 k-points) and 14 min (16 k-points) on 16 vCPUs (Intel Xeon).", "PBEsol+U single point, 5 runs (9 atoms, spin-polarised): from 7 s (96 k-points) to 23 s (8×8×8 k-mesh) on 4 vCPUs (Intel Xeon), summing to 53 s.", "PBEsol+U search for the lowest filling of the orbitals, 2 runs (9 atoms, 3×3×3 k-mesh, spin-polarised, light settings): 5 to 14 s each on 4 vCPUs (Intel Xeon).", "PBEsol+U relaxation (9 atoms, 96 k-points, spin-polarised, 5 steps): 19 s on 4 vCPUs (Intel Xeon).", "PBEsol+U single point with band energies, 2 runs (9 atoms, 8×8×8 k-mesh, spin-polarised): 27 s (bands at 15 k-points) and 34 s (bands at 81 k-points) on 4 vCPUs (Intel Xeon).", "PBEsol+U DFPT permittivity and Born charges with their ground state (9 atoms, 150 k-points, further k-points of its own for the field's response, spin-polarised): 55 s on 16 vCPUs (Intel Xeon).", "phono3py and FourPhonon, phonon Boltzmann transport with three-phonon scattering and randomly sampled four-phonon processes, after a fit of force constants to given forces (9 atoms, 1,331 three-phonon q-points): 3.9 min on 16 vCPUs (Intel Xeon).", "Together these used 49 vCPU-hours."]}}